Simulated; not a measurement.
{"formula": "CaAlSiN3", "space_group": "P2_1", "property": "piezoelectric response", "method": {"name": "r²SCAN, from the Berry phases and stresses of strained cells, the Born charges and the vibrations at Γ, at 0 K", "program": "dft", "known_error": "In our tests of r²SCAN on three crystals like wurtzite, d₃₃ was 2 to 20% from the measured one, and a soft crystal's coefficients, or those whose electrons' and atoms' parts largely cancel, can be much further off."}, "notes": ["The coefficients are the independent ones of one domain, in Voigt's notation, with x along a and y in the plane of a and b. e is for a held strain, and d for a free crystal. Both change sign in the inverted crystal.", "The remaining notes are on the crystal's structure and ground state.", "The gap in r²SCAN is typically 20 to 30% too narrow, by our tests."], "values": {"largest_longitudinal_e_C_per_m2": 0.58, "largest_longitudinal_d_pC_per_N": 2.8, "largest_shear_d_pC_per_N": 6.8, "size_of_hydrostatic_d_pC_per_N": 0.6, "largest_longitudinal_g_mV_m_per_N": 29.8, "largest_thickness_coupling_k2_percent": 1.1, "largest_shear_thickness_coupling_k2_percent": 4.4, "largest_clamped_film_e31f_C_per_m2": 0.77, "largest_harvesting_figure_GPa": 6.5, "e_C_per_m2": {"e14": 0.12, "e16": 0.19, "e21": 0.28, "e22": -0.38, "e23": 0.46, "e25": 0.01, "e34": 0.58, "e36": 0.07}, "d_pC_per_N": {"d14": 1.5, "d16": 1.7, "d21": 0.9, "d22": -1.6, "d23": 1.3, "d25": 0.0, "d34": 6.5, "d36": 1.0}, "elastic_constants_GPa": {"C11": 313, "C12": 107, "C13": 128, "C22": 355, "C23": 76.2, "C33": 352, "C44": 91.3, "C55": 72.3, "C66": 120, "C15": 6.4, "C25": -4.3, "C35": 1.1, "C46": -8.7}}, "structure": {"cell": {"a": 5.648, "b": 5.043, "c": 5.662, "beta": 119.6}, "sites": [["Ca", "2a", 0.1905, 0, 0.0059], ["Al", "2a", 0.1683, 0.4686, 0.6528], ["Si", "2a", 0.4833, 0.9722, 0.6499], ["N", "2a", 0.1739, 0.1059, 0.5836], ["N", "2a", 0.2604, 0.5061, 0.0166], ["N", "2a", 0.4213, 0.6305, 0.5672]], "relaxed_in": "r²SCAN", "starting_structure": "a guess, made by putting other elements into another crystal's structure, and relaxing or resizing it with learned potentials"}, "ground_state": {"method": "r²SCAN", "program": "dft", "energy_above_hull_meV_per_atom": 0, "magnetic_order": "none"}, "notes_on_the_results": {"notes": ["The longitudinal e is largest in size along (x, y, z) = (0.17, 0.52, 0.84), at +0.58 C/m². Of that, −0.08 comes from the electrons with the atoms held, and +0.66 from the atoms' shifts.", "A plate's most nearly longitudinal thickness vibration has a coupling k² of up to 1.1%, with the plate's normal along (x, y, z) = (0.21, 0.55, 0.81). Along it, the static permittivity with the cell held is 10.4, and the stiffness against stretching is 307 GPa. A shear thickness vibration's k² is up to 4.4%, with the normal along (x, y, z) = (0.23, 0.00, 0.97). Its motion is along (x, y, z) = (0.00, 1.00, 0.00), with an e of 0.60 C/m² in size and a stiffness at zero field of 88.9 GPa. The static permittivity along that normal is 10.1.", "In a film that its substrate holds in the plane, the transverse coefficient e₃₁,f, which is the charge on its faces for a stretch in the plane, is up to 0.77 C/m² in size, with the film's normal along (x, y, z) = (0.22, 0.47, 0.86). With that normal, e₃₁,f is −0.77 C/m² for a stretch along (x, y, z) = (−0.09, 0.88, −0.46), against −0.09 for one across that. Of the −0.77, +0.24 comes from the electrons with the atoms held, and −1.01 from the atoms' shifts. The harvesting figure e₃₁,f²/ε is up to 6.5 GPa, with the normal along (x, y, z) = (0.22, 0.47, 0.86), where the film's relative permittivity is 10.4.", "In size, the largest longitudinal d is 2.8 pC/N, along (x, y, z) = (0.19, 0.53, 0.83). The largest voltage coefficient g of a plate with electrodes on its faces, which is d over the free crystal's permittivity, both along its normal, is 29.8 mV m/N, along (x, y, z) = (0.19, 0.52, 0.83). The largest shear coefficient of any cut is 6.8 pC/N in size, with the field along (x, y, z) = (0.24, 0.00, 0.97), and the shear in a plane that contains the field. The hydrostatic coefficient, which is the polarisation that an equal pressure on all sides gives, is 0.6 pC/N in size. For a field along the polar axis, in whichever sense gives the larger result, the least of the three principal strain coefficients is −1.3 pC/N."]}, "run_times": {"this_property": ["r²SCAN DFPT Γ-point phonons, permittivity and Born charges with their ground state (12 atoms, 64 k-points, further k-points of its own for the field's response): 24 s on 16 vCPUs (AMD EPYC).", "r²SCAN single point with Berry-phase polarisation, 9 runs (12 atoms, 5×5×5 k-mesh): 8 to 16 s each on 4 vCPUs, summing to 1.9 min.", "Together these used 14 vCPU-minutes."]}}